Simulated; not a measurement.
{"formula": "In3AlP4", "space_group": "P-43m", "property": "elastic stiffness", "method": {"name": "r²SCAN, from the stresses under strains of about 1% with the atoms relaxed, at 0 K", "program": "dft", "known_error": "In our tests of r²SCAN on semiconductors and insulators without moments, the bulk modulus was typically 6% from the measured one (167 crystals), and the shear modulus 4%, mostly too high (57)."}, "notes": ["The constants are the independent ones, in Voigt's notation.", "The first three moduli are a polycrystal's, as Hill's means of Reuss's and Voigt's bounds, and they give the sound speeds and the Debye temperature. The hydrostatic bulk modulus is a single crystal's, in the limit of zero pressure. The minimum conductivity is Cahill's estimate of what vibrations alone would carry in the same solid fully disordered, at high temperature, and isn't the crystal's.", "An elastically stable crystal can still have unstable vibrations.", "The remaining notes are on the crystal's structure and ground state.", "The gap in r²SCAN is typically 20 to 30% too narrow, by our tests."], "values": {"bulk_modulus_GPa": 73.6, "shear_modulus_GPa": 37.7, "young_modulus_GPa": 96.7, "poisson_ratio": 0.28, "elastically_stable": true, "elastic_constants_GPa": {"C11": 107, "C12": 57.1, "C44": 49.9}, "density_g_per_cm3": 4.23, "hydrostatic_bulk_modulus_GPa": 73.6, "bulk_modulus_bounds_GPa": [73.6, 73.6], "shear_modulus_bounds_GPa": [35.6, 39.9], "universal_anisotropy_index": 0.61, "bulk_over_shear_modulus": 1.95, "young_moduli_along_x_y_z_GPa": [67.0, 67.0, 67.0], "linear_compressibilities_along_x_y_z_per_TPa": [4.52, 4.52, 4.52], "longitudinal_sound_speed_km_per_s": 5.41, "transverse_sound_speed_km_per_s": 2.99, "mean_sound_speed_km_per_s": 3.33, "debye_temperature_K": 342, "minimum_lattice_thermal_conductivity_W_per_m_K": 0.75}, "structure": {"cell": {"a": 5.793}, "sites": [["In", "3c", 0, 0.5, 0.5], ["Al", "1a", 0, 0, 0], ["P", "4e", 0.2385, 0.2385, 0.2385]], "relaxed_in": "r²SCAN", "starting_structure": "a calculated one from the Alexandria database"}, "ground_state": {"method": "r²SCAN", "program": "dft", "energy_above_hull_meV_per_atom": 9, "magnetic_order": "none"}, "run_times": {"this_property": ["r²SCAN relaxation in a fixed cell for the elastic constants, 2 runs (8 atoms, 5×5×5 k-mesh, 5 steps): 31 to 33 s each on 4 vCPUs (AMD EPYC)."]}}